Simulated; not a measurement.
{"formula": "Lu2Mn12P7", "space_group": "P-6", "property": "orbital make-up of the electronic states", "method": {"name": "r²SCAN, with Löwdin's projections of the states", "program": "our DFT code", "known_error": "In our tests on 61 crystals, our DFT code and VASP agreed within 0.05 eV on a centre and 1 point on a share nine times in ten, but another choice of orbitals often changes a share by 10 to 60% of itself, and typically moves a centre by 0.1 eV, or by 0.3 for an early metal's d and 0.7 for a metal's p."}, "notes": ["Our DFT code projects the states on free atoms' orbitals, made orthogonal by Löwdin's method, and our own script averages over energy, so counts and shares are approximate.", "A shell's centre is the mean energy of the middle 80% of its filled states, over all its element's atoms, and its marks are the means around their 10% and 90% points. Its count includes its share of the bonds, so a formally empty shell has one too.", "Energies are from the Fermi level, and states are counted down to −12 eV, or −17 for Lu 5d and P 3p. A shell may have gaps between its marks, so its centre is a mean and needn't be a level. Weight in a distant band can pull a mark far out, and the centre too.", "Densities of states are of both spins, and are converged to about 5%, except beside narrow peaks and in dips. Those at the Fermi level are averaged over about 0.1 eV, so beside a steep edge they take in its tail.", "The rest of the states lies in shells that aren't named, such as most elements' outer s, or in no orbital, as between the atoms. Most metals' empty p shells aren't projected on, so their neighbours' counts and shares take in part of that weight.", "The d shell of Lu is wide enough to take in part of the neighbours' states, so its weight in the filled states and at the Fermi level can be too high.", "r²SCAN puts Lu's filled 4f levels too high, so their centre is too shallow.", "These states are calculated without spin–orbit coupling, which would split Lu 4f.", "The remaining notes are on the crystal's structure and ground state.", "A non-collinear magnetic order, of which none was calculated, may be lower.", "r²SCAN can give a metal moments that are too large, or that the real one lacks, and can choose the wrong order.", "r²SCAN's large moments on Mn made several metals' volumes over 5% too large in our tests."], "caution": "The crystal's structure or ground state is in some doubt; see the notes after the results.", "values": {"filled_shells": {"Lu 5d": {"electrons_per_atom": 2.5, "centre_eV": null, "lower_mark_eV": null, "upper_mark_eV": -0.6}, "Lu 4f": {"electrons_per_atom": 14.0, "centre_eV": -4.94, "lower_mark_eV": -5.1, "upper_mark_eV": -4.8}, "Mn 3d": {"electrons_per_atom": 5.8, "centre_eV": -2.72, "lower_mark_eV": -5.2, "upper_mark_eV": -0.8}, "P 3p": {"electrons_per_atom": 4.0, "centre_eV": -4.89, "lower_mark_eV": -6.8, "upper_mark_eV": -1.8}}, "states_at_the_fermi_level_per_eV_per_atom": 0.55, "mean_states_per_eV_per_atom_in_ranges_from_the_fermi_level": {"−1.5 to 0 eV": 0.66, "−0.3 to 0 eV": 0.52, "0 to 0.3 eV": 0.52, "0 to 1.5 eV": 0.6}, "shares_at_the_fermi_level_percent": {"Mn 3d": 75, "Lu 5d": 8, "P 3p": 7, "the rest": 11}, "states_at_the_fermi_level_per_eV_per_atom_of_its_element": {"Lu 5d": 0.46, "Lu 4f": 0.004, "Mn 3d": 0.73, "P 3p": 0.11}}, "structure": {"cell": {"a": 9.584, "c": 3.628}, "sites": [["Lu", "1a", 0, 0, 0], ["Lu", "1d", "1/3", "2/3", 0.5], ["Mn", "3j", 0.0992, 0.3822, 0], ["Mn", "3j", 0.3908, 0.2187, 0], ["Mn", "3k", 0.0521, 0.7653, 0.5], ["Mn", "3k", 0.5337, 0.1034, 0.5], ["P", "1e", "2/3", "1/3", 0], ["P", "3j", 0.0859, 0.6206, 0], ["P", "3k", 0.2455, 0.0443, 0.5]], "relaxed_in": "r²SCAN", "starting_structure": "a calculated one from the Materials Project"}, "ground_state": {"method": "r²SCAN", "program": "our DFT code", "energy_above_hull_meV_per_atom": 3, "magnetic_order": "antiferromagnetic"}, "notes_on_the_results": {"notes": ["Part of Lu 5d lies far down, among the s bands, which pull its lower mark down to −10.4 eV, and can pull its centre too, which comes out at −3.69 eV, so neither is given as a value.", "Within 1.5 eV of the Fermi level the density of states, per eV and atom and averaged over about 0.1 eV, is highest (0.87) at the upper end of that range. Within 1.5 eV of the Fermi level it is lowest (0.45) at +0.30 eV.", "The remaining notes are on the crystal's structure and ground state.", "In its magnetic order, a distortion strains the crystal by up to 0.3% and shifts atoms by up to 0.04 Å, which is averaged out in the structure that is given."]}, "run_times": {"this_property": ["Our DFT code, r²SCAN single point with density of states (42 atoms, 120 k-points, 504-point k-mesh for the density of states, spin-polarised): 36 min on 16 vCPUs (AMD EPYC)."]}}